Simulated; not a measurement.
{"formula": "ScMn2Pd9", "space_group": "P4/mmm", "property": "Bader charges", "method": {"name": "r²SCAN, with Bader's analysis of the density", "program": "our DFT code", "known_error": "In our tests on over 100 crystals, our DFT code's and VASP's mean charges of an element differed by 0.01 e in the median, and by about 0.3 e at most, in perchlorates, where our DFT code's match a calculation with all the electrons."}, "notes": ["Sites are numbered by element in the order of the structure's list, and are given only where an element's atoms differ by 0.05 e or more.", "A Bader charge is not an oxidation state: in a salt it's usually smaller, and in an alloy it also counts how the atoms share the space.", "Our own script averages the atoms' charges, and gives any maximum of the density on a bond between two like atoms of a non-metal or metalloid to those atoms.", "Electrons between the atoms, as in an electride, count as an atom's unless the density has a maximum there.", "The remaining notes are on the crystal's structure and ground state.", "r²SCAN can give a metal moments that are too large, or that the real one lacks, and can choose the wrong order."], "structure": {"cell": {"a": 3.928, "c": 11.772}, "sites": [["Sc", "1a", 0, 0, 0], ["Mn", "2g", 0, 0, 0.3367], ["Pd", "1c", 0.5, 0.5, 0], ["Pd", "2e", 0, 0.5, 0.5], ["Pd", "2h", 0.5, 0.5, 0.3348], ["Pd", "4i", 0, 0.5, 0.1706]], "relaxed_in": "r²SCAN", "starting_structure": "a calculated one from the Alexandria database"}, "values": {"mean_charges_e": {"Sc": 1.67, "Mn": 0.97, "Pd": -0.4}, "charges_of_unlike_sites_e": {"Pd1": -0.54, "Pd2": -0.33, "Pd3": -0.33, "Pd4": -0.43}, "mean_basin_volumes_Å3": {"Sc": 9.8, "Mn": 10.9, "Pd": 16.7}}, "ground_state": {"method": "r²SCAN", "program": "our DFT code", "energy_above_hull_meV_per_atom": 5, "magnetic_order": "antiferromagnetic"}, "run_times": {"this_property": ["Our DFT code, r²SCAN single point with Bader charges (24 atoms, 324 k-points, spin-polarised): 56 s on 16 vCPUs (AMD EPYC)."]}}